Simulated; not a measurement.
{"formula": "PbTe0.743S0.257", "space_group": "Fm-3m", "property": "random alloy", "of": {"alloy": "PbTe1-xSx", "x": 0.257}, "method": {"name": "r²SCAN+rVV10 on a special quasirandom cell of 70 atoms, at 0 K and without the entropy of mixing; the gap is HSE06's without spin–orbit coupling, self-consistent on one k-point, plus what a dense mesh adds in the end members, and with degenerate band edges averaged", "program": "The DFT code, and icet 4.0 for the arrangement", "known_error": "In our tests on 56 compounds of Tl, Pb or Bi, HSE06 without spin–orbit coupling missed the measured gap by 0.5 eV on average, and was usually too wide; in 15 alloys, mostly of tetrahedral semiconductors, its bowing was 0.2 eV off on average."}, "notes": ["The distances are means over each shared site's 6 nearest atoms.", "Our list of phases has no other structure of this formula, so none was compared."], "structure": {"cell": {"a": 6.367}, "sites": [["Pb", "4a", 0, 0, 0], [{"Te": 0.743, "S": 0.257}, "4b", 0.5, 0.5, 0.5]], "relaxed_in": "r²SCAN+rVV10", "starting_structure": "one between the relaxed PbTe and PbS, both begun in the structure of PbTe, which is a measured one from the Crystallography Open Database"}, "values": {"band_gap_eV": 1.11, "band_gap_with_spin_orbit_eV": null, "gap_type": "direct", "valence_top_at": "L", "conduction_bottom_at": "L", "bowing_at_this_x_eV": -0.27, "end_members_gaps_in_this_structure_eV": {"PbTe": 1.15, "PbS": 0.8}, "mixing_energy_meV_per_atom": 26.4, "interaction_parameter_eV_per_shared_site": 0.276, "formation_energy_eV_per_atom": -0.51, "density_g_per_cm3": 7.98, "volume_Å3_per_atom": 32.26, "volume_above_vegards_law_percent": 0.8, "mean_nearest_neighbour_distances_Å": {"Pb–Te": 3.23, "Pb–S": 3.07}}, "ground_state": {"method": "r²SCAN+rVV10", "program": "dft", "energy_above_hull_meV_per_atom": 26}, "notes_on_the_results": {"notes": ["The gap with spin–orbit coupling has no value, since the coupling may have inverted r²SCAN+rVV10's bands, whose gap is 0.96 eV without it. Taken as it stands, the coupling's change of −0.62 eV would give 0.49 eV.", "The structure is the supercell's average, in PbTe's symmetry, and the atoms lie up to 0.34 Å from its sites. A learned potential took the relaxation's first steps, and DFT finished it.", "The formation energy is relative to fcc Pb, orthorhombic S₈ and trigonal Te."]}, "run_times": {"this_property": ["r²SCAN+rVV10 single point, 6 runs (2 atoms): from 3 s (6×6×6 k-mesh, spin-polarised) to 8 s (8×8×8 k-mesh) on 4 vCPUs, summing to 31 s.", "r²SCAN+rVV10 relaxation, 3 runs (2 atoms): from 7 s (9×9×9 k-mesh, 4 steps) to 14 s (7×7×7 k-mesh, 5 steps) on 4 vCPUs (Intel Xeon), summing to 31 s.", "r²SCAN+rVV10 relaxation (70 atoms, 2×2×2 k-mesh, 9 steps): 21 min on 16 vCPUs (AMD EPYC).", "r²SCAN+rVV10 single point with band energies, 6 runs (2 atoms): from 2 s (5×5×5 k-mesh, bands at 47 k-points) to 8 s (5×5×5 k-mesh, bands at 13 k-points) on 4 vCPUs, summing to 21 s.", "r²SCAN+rVV10 single point with band energies (70 atoms, 1 k-point, bands at 4 k-points): 2.7 min on 16 vCPUs (AMD EPYC).", "r²SCAN+rVV10+SOC single point with band energies, 4 runs (2 atoms): from 7 s (35 k-points, bands at 2 k-points) to 38 s (5×5×5 k-mesh, with a search for the band edges) on 4 vCPUs (Intel Xeon), summing to 72 s.", "r²SCAN+rVV10+SOC single point with band energies (70 atoms, 1 k-point, bands at 1 k-point): 22 min on 16 vCPUs (AMD EPYC).", "The learned potential PET-MAD, first guess at the structure, which DFT may not use (2 atoms): 9 s on 4 vCPUs (Intel Xeon).", "The learned potential PET-MAD, relaxations of the shaken end members, with the choice of their supercell (70 atoms): 23 s on 4 vCPUs (Intel Xeon).", "HSE06 single point with band energies, 4 runs (2 atoms, bands at 2 k-points): from 5 s to 11 s (both of those: 35 k-points) on 16 vCPUs, summing to 37 s.", "icet and the learned potential PET-MAD, search for a special quasirandom structure, and its relaxation to start DFT from (70 atoms): 21 s on 4 vCPUs (AMD EPYC).", "HSE06 single point with unfolded bands (70 atoms, 1 k-point, bands at 1 k-point): 10 min on 32 vCPUs (Intel Xeon).", "Together these used 18 vCPU-hours.", "Of these, the runs added for a random alloy's supercell used 18 vCPU-hours.", "Its runs, timed or not, include those on its pure end members."]}}